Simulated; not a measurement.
{"series": "Crystals of Rh with 1 ligand bound by 4 C, 1 ligand bound by 5 C", "what_changes": "the ligands, or the crystal's form", "about": "These values are gathered from the members' own records, and the series may have further members that aren't given here. A pair of members is compared in the methods that have both. The methods disagree on it if two put it in opposite orders, each by more than any stated margin, and it's otherwise too close to tell if one is within that margin. Signs are counted likewise. A percentage is null where the mean size is within the margin. Agreement between methods doesn't show that they're right.", "quantities": [{"quantity": "the static energy of sublimation, in kJ/mol", "methods_and_checks": ["Plane-wave PAW DFT in VASP 6.6.1, at 520 eV, without spin–orbit coupling. rev-vdW-DF2 relaxed the crystal, with its cell and in its starting symmetry unless a mode at Γ proved clearly unstable, and the free molecule. r²SCAN-D4, r²SCAN+rVV10 and, in all but the dearest crystals, PBE0-D4 are single points on those structures. The compound is taken to stay this crystal and to evaporate whole: melting, other crystal forms, the loss of a ligand and decomposition weren't calculated, so a value doesn't show that it can be sublimed. In a check against measurements, rev-vdW-DF2 met our marks for enthalpies and temperatures, but missed our mark for changes between like compounds. They're mostly halides, carbonyls, cyclopentadienyls and β-diketonates, with no amide or alkoxide. Some vibrations, single points and gases' shapes were redone after its first scores. On 69 measured crystals the enthalpy's mean error was 13% in rev-vdW-DF2, 13% in r²SCAN-D4, 19% in r²SCAN+rVV10 and 11% in PBE0-D4, with biases of +8%, +3%, +17% and +3%. Part of that is the measurements', as two of one compound differ by 13% on average, in the 39 that have several. In rev-vdW-DF2 the change between 92 like pairs was off by 14 kJ/mol (81% of its mean size), with the right sign in 40 of the 53 changes of 10 kJ/mol or more. On 29, the kelvins at which a measured pressure is reached were off by 8%, 12%, 8% and 12%, in that order of methods, and the pressures by a mean 1.0, 1.6, 1.0 and 1.7 powers of ten. For the 16 metal-organics, hypothetical packings included, log10 of the calculated pressure over the measured one averaged +1.2, +1.9, +0.1 and +2.4, and 9 M(acac)3's entropies of sublimation were 12 to 20% too high, which r²SCAN+rVV10's high enthalpies offset. Hypothetical packings were off by 24% in 25 enthalpies and 15% in 6 temperatures, in rev-vdW-DF2. The worst temperature, ZrBr4's, was off by -44%."], "members": [{"member": "Rh(C6H10)(C5H5) (C6H10 is C=C(C)C(=C)C; C5H5 is c1cc[cH-]c1) in P2_1/c, hypothetical, packed as its analogue in COD 4348384", "rev-vdW-DF2": 90.1, "r²SCAN-D4": 85.1, "r²SCAN+rVV10": 94.9, "PBE0-D4": 84.7}, {"member": "Rh(C6H10)(C5H5) (C6H10 is C=CCCC=C; C5H5 is c1cc[cH-]c1) in Pc, hypothetical, packed as its analogue in COD 4066896", "rev-vdW-DF2": 89.5, "r²SCAN-D4": 84.2, "r²SCAN+rVV10": 93.9, "PBE0-D4": 83.6}, {"member": "Rh(nbd)(C5H5) (nbd is C1=CC2C=CC1C2; C5H5 is c1cc[cH-]c1) in C2/c, hypothetical, packed as its analogue in COD 4348385", "rev-vdW-DF2": 93.0, "r²SCAN-D4": 88.0, "r²SCAN+rVV10": 98.6, "PBE0-D4": 88.2}, {"member": "Rh(C6H8)(C5H4Me) (C6H8 is C1=CCCC=C1; C5H4Me is Cc1cc[cH-]c1) in P2_1/c, hypothetical, packed as its analogue in COD 7212915", "rev-vdW-DF2": 99.1, "r²SCAN-D4": 94.2, "r²SCAN+rVV10": 106.0, "PBE0-D4": 92.0}, {"member": "Rh(C6H10O)(C5H5) (C6H10O is C=CCOCC=C; C5H5 is c1cc[cH-]c1) in P2_1/c, hypothetical, packed as its analogue in COD 4066895", "rev-vdW-DF2": 102.3, "r²SCAN-D4": 97.4, "r²SCAN+rVV10": 109.1, "PBE0-D4": 96.0}, {"member": "Rh(C8H8)(C5H5) (C8H8 is C1=CC=CC=CC=C1; C5H5 is c1cc[cH-]c1) in P2_1/c, hypothetical, packed as its analogue in COD 2007533", "rev-vdW-DF2": 98.4, "r²SCAN-D4": 94.3, "r²SCAN+rVV10": 103.9, "PBE0-D4": 95.1}, {"member": "Rh(cod)(C5H5) (cod is C1CC=CCCC=C1; C5H5 is c1cc[cH-]c1) in P2_1/c, hypothetical, packed as its analogue in COD 4348386", "note": "Free Rh(cod)(C5H5) has 1 mode under 15 cm⁻¹ in size. Unless it's only a group's turning, such a mode swings too far in the harmonic model, and each may overstate the pressure two to four times.", "rev-vdW-DF2": 103.5, "r²SCAN-D4": 96.7, "r²SCAN+rVV10": 109.2, "PBE0-D4": 94.5}, {"member": "Rh(C8H12)(C7H7O) (C8H12 is CC1=C(C)C(C)=C1C; C7H7O is CC([O-])=C1C=CC=C1) in P-1, hypothetical, packed as its analogue in COD 4061164", "rev-vdW-DF2": 110.4, "r²SCAN-D4": 103.7, "r²SCAN+rVV10": 116.7, "PBE0-D4": 100.7}, {"member": "Rh(C8H12)(C9H7) (C8H12 is CC1=C(C)C(C)=C1C; C9H7 is c1cc[c-]2cccc2c1) in P2_1, hypothetical, packed as its analogue in COD 4061163", "rev-vdW-DF2": 101.2, "r²SCAN-D4": 95.1, "r²SCAN+rVV10": 106.8, "PBE0-D4": 95.0}, {"member": "Rh(C5Me5)(cod) (C5Me5 is Cc1c(C)c(C)[c-](C)c1C; cod is C1CC=CCCC=C1) in P2_1/c, hypothetical, packed as its analogue in COD 7107159", "note": "Free Rh(C5Me5)(cod) has 1 mode under 15 cm⁻¹ in size. Unless it's only a group's turning, such a mode swings too far in the harmonic model, and each may overstate the pressure two to four times.", "rev-vdW-DF2": 111.7, "r²SCAN-D4": 101.9, "r²SCAN+rVV10": 117.0, "PBE0-D4": 96.9}, {"member": "Rh(C10H16)(C5Me5) (C10H16 is CC1=C(C)C(C)C(C)=C1C; C5Me5 is Cc1c(C)c(C)[c-](C)c1C) in Pbca, COD 4100992", "rev-vdW-DF2": 107.1, "r²SCAN-D4": 95.6, "r²SCAN+rVV10": 110.9, "PBE0-D4": 92.0}, {"member": "Rh(C13H19)(cod) (C13H19 is C=C(C)[CH-]C1=CCC2CC1C2(C)C; cod is C1CC=CCCC=C1) in P2_1, hypothetical, packed as its analogue in COD 4080021", "rev-vdW-DF2": 122.2, "r²SCAN-D4": 107.9, "r²SCAN+rVV10": 125.8, "PBE0-D4": 103.3}, {"member": "Rh(C12H15Si)(cod) (C12H15Si is C[Si](C)(C)[c-]1ccc2ccccc21; cod is C1CC=CCCC=C1) in Pbca, hypothetical, packed as its analogue in COD 4333988", "rev-vdW-DF2": 127.0, "r²SCAN-D4": 115.5, "r²SCAN+rVV10": 130.4, "PBE0-D4": 113.9}, {"member": "Rh(C15H27Si)(C6H10) (C15H27Si is Cc1c(C)c([Si](C)(C)C(C)(C)C)[c-](C)c1C; C6H10 is C=C(C)C(=C)C) in P-1, COD 4066349", "rev-vdW-DF2": 126.2, "r²SCAN-D4": 113.7, "r²SCAN+rVV10": 131.5, "PBE0-D4": 107.2}, {"member": "Rh(C15H23Si2)(cod) (C15H23Si2 is C[Si](C)(C)c1cc([Si](C)(C)C)[c-]2ccccc12; cod is C1CC=CCCC=C1) in P2_1/c, hypothetical, packed as its analogue in COD 4064487", "rev-vdW-DF2": 128.2, "r²SCAN-D4": 112.9, "r²SCAN+rVV10": 131.2, "PBE0-D4": 111.9}], "agreement": {"margin": 2.0, "all methods": {"on_each_member's_sign": {"agree": 15, "disagree": 0}, "on_each_pair's_order": {"agree": 84, "disagree": 5, "too_close_to_tell": 16}}, "r²SCAN-D4 against rev-vdW-DF2": {"on_each_member's_sign": {"agree": 15, "disagree": 0}, "on_each_pair's_order": {"agree": 89, "disagree": 0, "too_close_to_tell": 16}, "mean_difference": -8.25, "mean_absolute_difference_as_percent_of_the_mean_size": 7.7, "mean_absolute_difference_in_changes_between_members_as_percent_of_their_mean_size": 28.0}, "r²SCAN+rVV10 against rev-vdW-DF2": {"on_each_member's_sign": {"agree": 15, "disagree": 0}, "on_each_pair's_order": {"agree": 94, "disagree": 0, "too_close_to_tell": 11}, "mean_difference": 5.07, "mean_absolute_difference_as_percent_of_the_mean_size": 4.7, "mean_absolute_difference_in_changes_between_members_as_percent_of_their_mean_size": 9.1}, "PBE0-D4 against rev-vdW-DF2": {"on_each_member's_sign": {"agree": 15, "disagree": 0}, "on_each_pair's_order": {"agree": 85, "disagree": 4, "too_close_to_tell": 16}, "mean_difference": -10.3, "mean_absolute_difference_as_percent_of_the_mean_size": 9.6, "mean_absolute_difference_in_changes_between_members_as_percent_of_their_mean_size": 40.2}}}, {"quantity": "the temperature at which the crystal's vapour pressure is 133 Pa, in K", "methods_and_checks": ["Plane-wave PAW DFT in VASP 6.6.1, at 520 eV, without spin–orbit coupling. rev-vdW-DF2 relaxed the crystal, with its cell and in its starting symmetry unless a mode at Γ proved clearly unstable, and the free molecule. r²SCAN-D4, r²SCAN+rVV10 and, in all but the dearest crystals, PBE0-D4 are single points on those structures. The compound is taken to stay this crystal and to evaporate whole: melting, other crystal forms, the loss of a ligand and decomposition weren't calculated, so a value doesn't show that it can be sublimed. Every method shares rev-vdW-DF2's harmonic vibrations. The crystal has no thermal expansion or disorder, which overstates the entropy of sublimation and the pressure. The gas is ideal, with one conformer and any mirror image. Above its melting point the real pressure is the liquid's, which is lower. In a check against measurements, rev-vdW-DF2 met our marks for enthalpies and temperatures, but missed our mark for changes between like compounds. They're mostly halides, carbonyls, cyclopentadienyls and β-diketonates, with no amide or alkoxide. Some vibrations, single points and gases' shapes were redone after its first scores. On 69 measured crystals the enthalpy's mean error was 13% in rev-vdW-DF2, 13% in r²SCAN-D4, 19% in r²SCAN+rVV10 and 11% in PBE0-D4, with biases of +8%, +3%, +17% and +3%. Part of that is the measurements', as two of one compound differ by 13% on average, in the 39 that have several. In rev-vdW-DF2 the change between 92 like pairs was off by 14 kJ/mol (81% of its mean size), with the right sign in 40 of the 53 changes of 10 kJ/mol or more. On 29, the kelvins at which a measured pressure is reached were off by 8%, 12%, 8% and 12%, in that order of methods, and the pressures by a mean 1.0, 1.6, 1.0 and 1.7 powers of ten. For the 16 metal-organics, hypothetical packings included, log10 of the calculated pressure over the measured one averaged +1.2, +1.9, +0.1 and +2.4, and 9 M(acac)3's entropies of sublimation were 12 to 20% too high, which r²SCAN+rVV10's high enthalpies offset. Hypothetical packings were off by 24% in 25 enthalpies and 15% in 6 temperatures, in rev-vdW-DF2. The worst temperature, ZrBr4's, was off by -44%."], "members": [{"member": "Rh(C6H8)(C5H4Me) (C6H8 is C1=CCCC=C1; C5H4Me is Cc1cc[cH-]c1) in P2_1/c, hypothetical, packed as its analogue in COD 7212915", "rev-vdW-DF2": 338.0, "r²SCAN-D4": 320.0, "r²SCAN+rVV10": 363.0, "PBE0-D4": 312.0}, {"member": "Rh(cod)(C5H5) (cod is C1CC=CCCC=C1; C5H5 is c1cc[cH-]c1) in P2_1/c, hypothetical, packed as its analogue in COD 4348386", "note": "Free Rh(cod)(C5H5) has 1 mode under 15 cm⁻¹ in size. Unless it's only a group's turning, such a mode swings too far in the harmonic model, and each may overstate the pressure two to four times.", "rev-vdW-DF2": 372.0, "r²SCAN-D4": 346.0, "r²SCAN+rVV10": 395.0, "PBE0-D4": 338.0}, {"member": "Rh(C8H12)(C9H7) (C8H12 is CC1=C(C)C(C)=C1C; C9H7 is c1cc[c-]2cccc2c1) in P2_1, hypothetical, packed as its analogue in COD 4061163", "rev-vdW-DF2": 348.0, "r²SCAN-D4": 326.0, "r²SCAN+rVV10": 369.0, "PBE0-D4": 325.0}, {"member": "Rh(C5Me5)(cod) (C5Me5 is Cc1c(C)c(C)[c-](C)c1C; cod is C1CC=CCCC=C1) in P2_1/c, hypothetical, packed as its analogue in COD 7107159", "note": "Free Rh(C5Me5)(cod) has 1 mode under 15 cm⁻¹ in size. Unless it's only a group's turning, such a mode swings too far in the harmonic model, and each may overstate the pressure two to four times.", "rev-vdW-DF2": 391.0, "r²SCAN-D4": 355.0, "r²SCAN+rVV10": 410.0, "PBE0-D4": 336.0}], "agreement": {"margin": 5.0, "all methods": {"on_each_member's_sign": {"agree": 4, "disagree": 0}, "on_each_pair's_order": {"agree": 5, "disagree": 0, "too_close_to_tell": 1}}, "r²SCAN-D4 against rev-vdW-DF2": {"on_each_member's_sign": {"agree": 4, "disagree": 0}, "on_each_pair's_order": {"agree": 6, "disagree": 0}, "mean_difference": -25.5, "mean_absolute_difference_as_percent_of_the_mean_size": 7.0, "mean_absolute_difference_in_changes_between_members_as_percent_of_their_mean_size": 31.7}, "r²SCAN+rVV10 against rev-vdW-DF2": {"on_each_member's_sign": {"agree": 4, "disagree": 0}, "on_each_pair's_order": {"agree": 6, "disagree": 0}, "mean_difference": 22.0, "mean_absolute_difference_as_percent_of_the_mean_size": 6.1, "mean_absolute_difference_in_changes_between_members_as_percent_of_their_mean_size": 10.9}, "PBE0-D4 against rev-vdW-DF2": {"on_each_member's_sign": {"agree": 4, "disagree": 0}, "on_each_pair's_order": {"agree": 5, "disagree": 0, "too_close_to_tell": 1}, "mean_difference": -34.5, "mean_absolute_difference_as_percent_of_the_mean_size": 9.5, "mean_absolute_difference_in_changes_between_members_as_percent_of_their_mean_size": 56.8}}}]}